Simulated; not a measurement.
{"formula": "C7H6O3S", "space_group": "P2_1/c", "property": "effective masses", "method": {"name": "r²SCAN+rVV10 without spin–orbit coupling or phonons, as the bare bands' conductivity masses, averaged over each edge's carriers at 300 K", "program": "The DFT code and BoltzTraP2 26.3.1"}, "notes": ["A carrier's mass is the harmonic mean over directions.", "The distance to the next band is the least at one k-point, among the states within 0.1 eV of the edge.", "Values are capped at 50 mₑ. A heavier mass is only rough, and the interpolation's noise can make it far too light.", "Coordinates of k are in the reciprocal axes of the conventional cell.", "The remaining notes are on the crystal's structure and ground state.", "In a crystal of molecules, the gap in r²SCAN+rVV10 was typically 35 to 45% narrower than by G₀W₀ in our tests."], "caution": "Some of these results are doubtful; see the notes after them.", "structure": {"cell": {"a": 10.769, "b": 3.922, "c": 16.393, "beta": 106.84}, "sites": [["C", "4e", 0.0793, 0.1844, 0.1419], ["C", "4e", 0.1618, 0.1805, 0.6004], ["C", "4e", 0.2295, 0.5334, 0.9879], ["C", "4e", 0.2754, 0.0391, 0.6577], ["C", "4e", 0.2764, 0.0675, 0.7424], ["C", "4e", 0.3653, 0.4994, 0.0459], ["C", "4e", 0.3751, 0.5428, 0.3161], ["H", "4e", -0.0117, 0.4429, 0.6133], ["H", "4e", 0.196, 0.7963, 0.9867], ["H", "4e", 0.2266, 0.0494, 0.4241], ["H", "4e", 0.401, 0.2621, 0.5482], ["H", "4e", 0.4303, 0.6702, 0.0258], ["H", "4e", 0.4593, 0.6673, 0.3028], ["O", "4e", 0.1401, 0.1843, 0.5149], ["O", "4e", 0.3707, -0.0065, 0.8898], ["O", "4e", 0.3711, 0.6029, 0.1322], ["S", "4e", 0.1367, 0.2332, 0.25]], "relaxed_in": "r²SCAN+rVV10", "starting_structure": "a measured one from the Crystallography Open Database"}, "values": {"electron_mass_mₑ": 9.1, "electron_masses_by_direction_mₑ": {"along b": 3.8, "at 4° from the normal to the bc plane": 19, "at 4° from c": "over 50"}, "electron_density_of_states_mass_mₑ": 8.8, "effective_density_of_conduction_states_at_300_K_per_cm3": 6.6e+20, "conduction_bottom_at": "near k = (0.34, 0, −0.41)", "distance_to_the_next_conduction_band_eV": 0.0, "hole_mass_mₑ": 5.9, "hole_masses_by_direction_mₑ": {"along b": 2.0, "at 2° from c": "over 50", "at 2° from the normal to the bc plane": "over 50"}, "hole_density_of_states_mass_mₑ": 8.0, "effective_density_of_valence_states_at_300_K_per_cm3": 5.6e+20, "valence_top_at": "Γ", "distance_to_the_next_valence_band_eV": 0.0}, "ground_state": {"method": "r²SCAN+rVV10", "program": "dft", "energy_above_hull_meV_per_atom": 315, "magnetic_order": "none"}, "notes_on_the_results": {"notes": ["The conduction band comes within 0.02 eV of its bottom at Γ too.", "Electrons, whose edge lies at a point near k = (0.34, 0, −0.41): 3.81 mₑ along b, 18.6 at 4° from the normal to the bc plane and 72 at 4° from c, with a harmonic mean of 9.08. Their band comes within 0.02 eV of that edge at Γ, where the gap counts as direct. Their density-of-states mass, with all bands and valleys, is 8.82 mₑ. At the edge's own wavevector, the next band lies 0.02 eV higher. Among the states within 0.1 eV of the edge, that vertical distance falls to zero.", "Holes, whose edge lies at Γ: 2.03 mₑ along b, 93 at 2° from c and 700 at 2° from the normal to the bc plane, with a harmonic mean of 5.95. Their density-of-states mass, with all bands and valleys, is 7.97 mₑ. At the edge's own wavevector, the next band lies 0.02 eV lower. Among the states within 0.1 eV of the edge, that vertical distance falls to zero.", "HSE06 puts the conduction bottom at zone-boundary point k = (0.5, 0, 0), so the electrons' masses may differ from these.", "HSE06 puts the valence top at zone-boundary point k = (0.5, 0, 0), so the holes' masses may differ from these.", "The remaining notes are on the crystal's structure and ground state.", "Its cell's b ends 10% shorter than in the measured structure from which it began. The calculation leaves out thermal and zero-point expansion."], "on_the_method": {"known_error": "We have no test on crystals of molecules or on bands as narrow as its electrons' and holes', whose masses depend strongly on the functional, and whose real carriers often hop as small polarons."}}, "run_times": {"this_property": ["r²SCAN+rVV10 single point with band energies, 5 runs (68 atoms, 18 k-points): from 11 s (bands at 1 k-point) to 2.3 min (bands at 320 k-points) on 16 vCPUs (Intel Xeon), summing to 5.0 min.", "BoltzTraP2, band interpolation and Boltzmann transport (68 atoms, 10 bands, 76 irreducible k-points): 3 s on 4 vCPUs (AMD EPYC).", "Together these used 81 vCPU-minutes."]}}